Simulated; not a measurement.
{"formula": "MgPt2Al5", "space_group": "Immm", "property": "Bader charges", "method": {"name": "r²SCAN, with Bader's analysis of the density", "program": "our DFT code", "known_error": "In our tests on over 100 crystals, our DFT code's and VASP's mean charges of an element differed by 0.01 e in the median, and by about 0.3 e at most, in perchlorates, where our DFT code's match a calculation with all the electrons."}, "notes": ["Sites are numbered by element in the order of the structure's list, and are given only where an element's atoms differ by 0.05 e or more.", "A Bader charge is not an oxidation state: in a salt it's usually smaller, and in an alloy it also counts how the atoms share the space.", "Our own script averages the atoms' charges, and gives any maximum of the density on a bond between two like atoms of a non-metal or metalloid to those atoms.", "Electrons between the atoms, as in an electride, count as an atom's unless the density has a maximum there.", "The values leave out spin–orbit coupling."], "structure": {"cell": {"a": 3.746, "b": 7.874, "c": 9.282}, "sites": [["Mg", "2a", 0, 0, 0], ["Pt", "4j", 0.5, 0, 0.2357], ["Al", "2d", 0.5, 0, 0.5], ["Al", "8l", 0, 0.1893, 0.3466]], "relaxed_in": "r²SCAN", "starting_structure": "a calculated one from the Alexandria database"}, "values": {"mean_charges_e": {"Mg": 1.6, "Pt": -4.3, "Al": 1.4}, "charges_of_unlike_sites_e": {"Al1": 1.47, "Al2": 1.38}, "mean_basin_volumes_Å3": {"Mg": 7.2, "Pt": 39.2, "Al": 10.3}}, "ground_state": {"method": "r²SCAN", "program": "our DFT code", "energy_above_hull_meV_per_atom": 89, "magnetic_order": "none"}, "run_times": {"this_property": ["Our DFT code, r²SCAN single point with Bader charges (8 atoms, 640 k-points): 32 s on 4 vCPUs (Intel Xeon)."]}}